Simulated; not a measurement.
{"film": "amorphous In–Ga–Zn oxide (In:Ga:Zn = 1:2:1)", "defect": "an oxygen vacancy", "method": "Plane-wave PAW DFT in VASP 6.6.1, with the potentials In_d, Ga_d_GW, Zn, O and H, at 450 eV, in a periodic amorphous cell of about 72 metal atoms, made self-consistent at the one k-point (¼, ¼, ¼). Each run begins with a rough one in PBEsol, which in a charged cell gives a BRMIX warning, as it starts from neutral atoms. Every run is a single point at a structure that r²SCAN relaxed in our DFT code, in a cell that a learned potential had quenched. A defect's structure is a minimum from a search about one site. It needn't be the lowest there, nor its charge the stable one. The cell has one defect for about 100 O, and a uniform background cancels any charge. Its O are matched to the perfect film's by the least movement, which also names any vacant site, and a distance from the defect is from the nearest of that site and its H. r²SCAN and LAK are meta-GGAs, and HSE06 is a screened hybrid. A quadrupole coupling, as NMR sees it, is C_Q = eQV_zz/h, where V_zz is the largest principal value in size of the electric field gradient at the nucleus, with the atoms at rest and no spin. η is that tensor's asymmetry, from 0 to 1, and near 1 the sign of C_Q means little. Q is 2.85783 for ²H, −25.58 for ¹⁷O, 772 for ¹¹⁵In, 107 for ⁷¹Ga and 122 for ⁶⁷Zn, in mb (Pyykkö, Mol. Phys. 116, 1328, 2018), the last good to 8%. The cores are frozen, so their polarisation is left out. The atoms described are any H, any hydroxyl's O, the nearest metal to any H on metal and, where electrons are trapped, the nearby metal or pair of metals whose spheres gain most s electrons in r²SCAN. Beside an H, those must also match the metals that hold the electrons in our DFT code. If that leaves no O or no metal, the most changed one is added, which is that within 4 Å whose 1s level the defect moves most, up or down. In, Ga and Zn count as bonded to O within 2.65, 2.35 and 2.5 Å, and to H within 2.45, 2.2 and 2.25, and H to O within 1.3.", "film's_making": "The film is modelled by 8 cubic, periodic and stoichiometric cells of 171 atoms, with no surface and no hydrogen of their own. A learned potential cooled each from a melt, at 10 K/ps from 1,900 to 700 K, at no pressure. r²SCAN relaxed the cells to zero pressure, though a cube keeps a shear stress of about 1 GPa, and aged them: it put a vacancy (neutral, and +2) or a proton at each O, or a hydride beside each metal atom, relaxed, undid that and relaxed again, and kept any form that was over 0.04 eV lower with no O–O or metal–metal bond. A wider search can still find lower ones. A sputtered or ALD film isn't made so, and its structure may differ.", "known_errors": "Against PySCF's r²SCAN with all electrons in 11 small molecules, the gradients at In, Ga and Zn were on average 10 to 12% too small with the usual potentials, and 2 to 4% with semicore ones, which free the next s and p shells. With either they were about 4% too small at O, and 3% too large at H. In four cells of amorphous InGaZnO₄, semicore potentials raised In's by 10%, Ga's by 9% and Zn's by 4%. No value here is corrected for that. In five defects' cells with the usual potentials, a cutoff of 600 eV or four k-points moved an element's in r²SCAN by under 1% on average. No larger cell was tried, and no second code has repeated a film.", "lab_check": "Against seven measured couplings of Zn, Ga and O in crystalline oxides and hydroxides, r²SCAN's median miss was 20%, which misses our bar of 15%, LAK's 20% and HSE06's 18%. r²SCAN's were 20 to 26% too small at three Ga, 43% at the one Zn, and up to 17% too large at three O. With semicore potentials, which we tried afterwards, its median miss was 18%. We found none at In or H, or in a film.", "series": "Quadrupole couplings: oxygen vacancies in amorphous In–Ga–Zn oxide (In:Ga:Zn = 1:2:1)", "cell": {"name": "cell 7, site 89", "atoms_with_no_defect": "In18 Ga36 Zn18 O99", "side_Å": 12.81, "film's_density_g/cm³": 5.66}, "charge": "0", "metals_about_the_vacant_site_in_the_perfect_film": "In2Ga", "atoms_within_4_Å_of_the_defect_or_described_below,_by_their_numbers_in_this_cell,_xyz_in_Å": "the vacant site: 0.00 0.00 0.00; Zn 54: 0.02 -1.23 0.92; Ga 28: 1.60 0.64 0.37; In 12: -1.79 0.84 1.03; In 16: -0.09 -1.29 -2.04; O 91: -1.97 -1.45 0.97; O 164: 0.36 -2.63 -0.37; O 146: 2.10 1.90 -0.93; O 159: 1.41 2.06 1.66; O 89: -0.18 0.67 -3.01; O 74: -2.28 -1.21 -1.70; O 109: 2.07 -0.97 -2.11; O 169: -2.55 1.81 -0.70; O 130: 3.16 -0.34 0.77; O 95: 1.13 -2.27 2.17; O 167: -1.27 1.54 2.87; In 6: -1.68 2.09 -2.61; Ga 29: -2.92 -2.36 -0.39; Zn 64: 3.61 -1.24 -0.90", "nuclei": [{"nucleus": "¹⁷O of atom 89", "is": "the most changed O within 4 Å", "neighbours_(and_how_many_O_each_metal_has)": "Ga at 1.82 Å (4 O), In at 2.11 Å (5 O), In at 2.18 Å (5 O)", "from_the_defect_Å": 3.09, "in_the_perfect_film": "Ga at 1.80 Å (4 O), In at 2.09 Å (5 O), In at 2.25 Å (6 O)", "moved_from_there_Å": 0.04, "in_the_perfect_film_in_r²SCAN": {"C_Q_MHz": 6.15, "η": 0.44}, "C_Q_MHz": {"r²SCAN": 6.38, "LAK": 5.93, "HSE06": 6.64}, "η": {"r²SCAN": 0.33, "LAK": 0.36, "HSE06": 0.3}}, {"nucleus": "⁷¹Ga of atom 28", "is": "a metal with a share of the trapped electrons", "neighbours": "O at 1.88, 1.89 and 1.93 Å; nearest metal Zn at 2.51 Å", "from_the_defect_Å": 1.76, "in_the_perfect_film": "O at 1.82, 1.85, 1.86 and 1.93 Å; nearest metal Zn at 2.68 Å", "moved_from_there_Å": 0.14, "s_electrons_gained_in_r²SCAN": 0.08, "in_the_perfect_film_in_r²SCAN": {"C_Q_MHz": 19.5, "η": 0.74}, "C_Q_MHz": {"r²SCAN": 16.0, "LAK": 16.5, "HSE06": 16.4}, "η": {"r²SCAN": 0.66, "LAK": 0.72, "HSE06": 0.63}}, {"nucleus": "⁶⁷Zn of atom 54", "is": "a metal with a share of the trapped electrons", "neighbours": "O at 1.94, 1.97 and 2.00 Å; nearest metal Ga at 2.51 Å", "from_the_defect_Å": 1.54, "in_the_perfect_film": "O at 1.89, 1.90, 1.99 and 2.09 Å; nearest metal Zn at 2.66 Å", "moved_from_there_Å": 1.34, "s_electrons_gained_in_r²SCAN": 0.06, "in_the_perfect_film_in_r²SCAN": {"C_Q_MHz": -27.3, "η": 0.5}, "C_Q_MHz": {"r²SCAN": 12.1, "LAK": 12.3, "HSE06": 12.5}, "η": {"r²SCAN": 0.66, "LAK": 0.73, "HSE06": 0.76}}], "other_atoms_within_4_Å": {"columns": "the atom (and its neighbours), its distance from the defect in Å, C_Q in MHz in the perfect film in r²SCAN, the same here in r²SCAN, LAK and HSE06, and η here in r²SCAN", "rows": ["In 12 (4 O, was 5 O) 2.23 233 -252 -247 -271 0.50", "In 16 (5 O, was 6 O) 2.41 -142 -55 -54 -59 0.84", "O 91 (InGaZn2) 2.63 -3.42 -4.81 -4.68 -4.95 0.61", "O 164 (In2GaZn) 2.68 -2.67 -4.02 -3.82 -4.20 0.92", "O 146 (Ga2Zn) 2.98 -4.90 -5.21 -4.95 -5.38 0.65", "O 159 (InGaZn2) 3.00 3.47 3.14 2.98 3.29 0.19", "O 74 (InGa2) 3.09 5.66 5.80 5.45 6.02 0.65", "O 109 (InGaZn) 3.11 5.23 5.48 5.17 5.64 0.10", "O 169 (In2Ga) 3.21 5.54 6.15 5.78 6.37 0.06", "O 130 (InGaZn) 3.27 5.18 5.25 4.92 5.46 0.63", "O 95 (Ga2Zn) 3.34 4.75 4.95 4.64 5.11 0.44", "O 167 (In2Zn) 3.49 -3.75 -3.90 -3.60 -4.09 0.71", "In 6 (5 O) 3.75 -162 -181 -179 -189 0.34", "Ga 29 (4 O) 3.77 9.0 -10.7 -10.8 -11.1 0.91", "Zn 64 (4 O) 3.92 17.2 16.8 17.3 17.5 0.48"]}, "run_times": ["r²SCAN ground state, with core levels and field gradients, in VASP, 2 runs (170 to 171 atoms): 662 to 909 s each on 16 vCPUs (AMD EPYC, Intel Xeon).", "LAK ground state, with core levels and field gradients, in VASP (170 atoms): 1,073 s on 16 vCPUs (Intel Xeon).", "HSE06 ground state, with core levels and field gradients, in VASP (170 atoms): 3,310 s on 16 vCPUs (Intel Xeon)."]}